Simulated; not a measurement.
{"formula": "Ba2SrIn3", "space_group": "Cmmm", "property": "plasma frequency and Fermi velocity", "method": {"name": "r²SCAN", "program": "The DFT code and BoltzTraP2 26.3.1", "known_error": "In our tests on 28 metals, its plasma frequencies missed the measured ones by 13% in the median and were mostly too high, most of all in the magnets Fe and FeSn, at 1.7 and 2.6 times the measured."}, "notes": ["BoltzTraP2 interpolated the bands from 10958 irreducible k-points. The sums over the Fermi surface are at 300 K, without spin–orbit coupling. The plasma frequency is Drude's, unscreened. All electrons are taken to have one mean free path λ, which isn't calculated. Correlations that make electrons heavier are left out."], "values": {"plasma_frequency_eV": 3.93, "rms_fermi_velocity_1e5_m_per_s": 6.35, "resistivity_times_mean_free_path_1e-16_ohm_m2": 21.2, "lowest_plasma_frequency_eV": 3.06, "highest_plasma_frequency_eV": 4.4, "resistivity_times_mean_free_path_along_best_axis_1e-16_ohm_m2": 16.5, "resistivity_times_mean_free_path_along_worst_axis_1e-16_ohm_m2": 39.2}, "structure": {"cell": {"a": 5.939, "b": 17.902, "c": 8.339}, "sites": [["Ba", "2a", 0, 0, 0], ["Ba", "2d", 0, 0, 0.5], ["Ba", "4i", 0, 0.3357, 0], ["Sr", "4j", 0, 0.3344, 0.5], ["In", "4l", 0, 0.5, 0.2699], ["In", "8n", 0, 0.1722, 0.2763]], "relaxed_in": "r²SCAN", "starting_structure": "a calculated one from the Alexandria database"}, "ground_state": {"method": "r²SCAN", "program": "dft", "energy_above_hull_meV_per_atom": 44, "magnetic_order": "none"}, "notes_on_the_results": {"notes": ["The plasma frequency is 4.40 eV along b, 4.19 along a and 3.06 along c, with a root mean square of 3.93. On their own k-mesh, these sums have 0.54 states per eV and atom at the Fermi level.", "The resistivity times λ is 16.5 × 10⁻¹⁶ Ω m² along b, 18.1 along a and 39.2 along c, with a harmonic mean of 21.2."]}, "run_times": {"this_property": ["r²SCAN single point with band energies, 18 runs (12 atoms, 120 k-points): from 8 s (bands at 40 k-points) to 2.7 min (bands at 2,024 k-points) on 16 vCPUs, summing to 22 min.", "BoltzTraP2, band interpolation and Boltzmann transport, 5 runs (12 atoms, 8 bands): from 4 s (40 irreducible k-points) to 14 s (1,530 irreducible k-points) on 4 vCPUs (Intel Xeon), summing to 33 s.", "BoltzTraP2, band interpolation and Boltzmann transport, 2 runs (12 atoms, 8 bands): 46 s (4,048 irreducible k-points) and 7.0 min (10,958 irreducible k-points) on 32 vCPUs.", "Together these used 10 vCPU-hours."]}}